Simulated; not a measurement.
{"material": "amorphous SiO₂/largely crystalline HfO₂ with an oxide layer of 50% Ge and 50% Ho", "family": "dipole layers between amorphous silica and largely crystalline hafnia", "design": {"dopant": "Ho", "codopant": "Ge", "share": 50}, "added_cations_1e14_per_cm2": {"Ge": 3.63, "Ho": 3.63}, "method": "Learned potentials made this structure. NEP89 quenched the two films, and PET-MAD relaxed them, and then, with every mass set to 25 u, melted the middle of the stack at 5000 K, held it at 3200 K for 4.5 ps, cooled it to 1400 K in 9 ps and then to 100 K, and relaxed it. r²SCAN in our DFT code at 500 eV (PAW, Γ point, dipole correction) then relaxed it for up to 12 steps, towards 0.12 eV/Å. Atoms tagged 0 stayed where the potentials put them, and those tagged 2 moved as one body. The undoped stacks' and crystalline oxides' values were calculated beforehand in our DFT code, with the same PAW files. A threshold shift is the vacuum step of a blank, which is the same stack with a layer of HfO₂, less this stack's. The learned potential is poor for open 4f shells, so it melted Y in place of Ho, and only the DFT relaxation tells the two apart. There Ho is trivalent, with its 4f electrons held in the core, so their levels are left out of the gap.", "check_against_measurements": "This method missed its check: for six elements, differences between mean shifts were 0.32 V off, where 0.25 was allowed and predicting no change gives 0.44. That supports a large change's direction, and not its size. The other quantities are unchecked. No measured shift was compared for Ge. No measured shift was compared for Ho.", "limits": "There is no silicon channel, gate metal or fixed charge, and the layer was put at the interface by hand. The potentials have no explicit long-range electrostatics. PET-MAD's energies favour large dipoles more than r²SCAN's do, so it probably exaggerates differences between layers. The slab's free faces can set its gap. The melt's height is fixed by an assumed volume for each oxide, which the added thickness mostly repeats.", "note": "This is one small glass. Its step scatters from glass to glass by 0.6 to 1.2 V, depending on the layer, so only the mean of many is a prediction. A state's shares are as our DFT code divides it among the atoms, and another division would give other shares.", "caution": "Some of these results are doubtful; see the notes after them.", "zero_of_the_shifts": "The blank only adds HfO₂ to HfO₂, which should shift nothing, yet its vacuum step lies 0.26 ± 0.05 V from that of the stack with no layer, for an unknown cause. So the zero of these shifts is unsure by about that much, and those from the blank were mostly more negative than the measured ones. This layer's mean shift is negative from the blank and positive from the stack with no layer, so the calculation doesn't show which way it moves a threshold.", "threshold_shift_of_all_cells_V": {"mean": -0.225, "standard_error": 0.069, "cells": 126, "mean_from_the_stack_with_no_layer": 0.033}, "r2SCAN": {"vacuum_step_hafnia_less_silica_eV": -1.772, "slab_gap_eV": 4.03, "highest_filled_state_shares": {"O": 0.95, "Si": 0.03, "Hf": 0.0, "Ge": 0.0, "Ho": 0.01}, "lowest_empty_state_shares": {"O": 0.39, "Si": 0.0, "Hf": 0.61, "Ge": 0.0, "Ho": 0.0}, "threshold_shift_V": 0.354, "largest_force_left_eV_per_angstrom": 0.108, "dopants": {"Ge": {"effective_coordination_number": 4.15, "oxygen_bond_angstrom": 1.77, "share_of_its_oxygens_on_Si": 0.35, "share_of_its_oxygens_on_Hf": 0.59}, "Ho": {"effective_coordination_number": 5.31, "oxygen_bond_angstrom": 2.268, "share_of_its_oxygens_on_Si": 0.47, "share_of_its_oxygens_on_Hf": 0.47}}, "Si_O_Si_bridges": 43, "oxygens_on_one_Si": 11, "O_O_bonds": 0}, "structure_from_the_learned_potentials": {"cell_angstrom": [10.5, 10.5, 29.0], "elements": "O O O O O O Si O O O O O Si Si O O Si O O Si O O Si Si O O O Si O Si Si O O O O O Si O O O Si O O Si Si Si O Si Si Si Si Si O O Si Si O O O O O Si O O Si O O O O O O O Hf O Hf Hf O Hf Hf Hf O Hf O O O O O O O Hf Hf O Hf Hf O O O O Hf O O O Hf O O O O Hf O O O O O Hf O O O Hf Hf Hf O Hf O O O Hf Hf O O O O O O O O O O Hf Hf O O O Hf O Ge Ho O O O Ge O O O O O Ge Ho Ge O O Ho O O O Ho O", "tags": "1101110100001111010000111111010101100110101000101111100111111001100000012111212122221221212121112122112121121112211121111222212211221222212111221111111111111111111111", "positions_angstrom": [[7.684, 6.22, 11.571], [4.534, 7.961, 14.765], [5.738, 10.232, 6.183], [2.52, 6.842, 11.384], [1.71, 4.351, 11.56], [5.085, 2.184, 9.729], [6.43, 6.566, 7.411], [2.914, 9.412, 12.921], [1.25, 0.537, 7.296], [0.655, 1.933, 5.176], [3.642, 8.702, 6.621], [6.142, 5.999, 8.933], [3.516, 9.232, 14.419], [4.925, 6.498, 9.884], [10.056, 1.358, 8.995], [6.55, 7.77, 13.343], [0.728, 7.141, 7.812], [2.324, 1.955, 9.25], [9.621, 7.134, 5.266], [8.644, 1.46, 8.15], [10.139, 5.967, 7.57], [3.02, 0.403, 5.503], [3.055, 5.332, 11.714], [0.096, 1.103, 13.064], [7.745, 8.992, 11.43], [0.147, 0.54, 14.572], [9.292, 0.566, 12.277], [0.645, 7.001, 13.64], [0.461, 9.756, 5.07], [6.92, 7.62, 11.785], [0.999, 1.764, 8.333], [4.167, 5.2, 10.512], [2.16, 6.698, 7.16], [0.772, 7.22, 9.436], [6.773, 3.667, 11.221], [4.944, 6.432, 6.697], [1.363, 0.512, 5.68], [7.66, 2.355, 9.098], [6.906, 1.017, 11.307], [7.773, 0.113, 7.924], [3.799, 1.233, 9.425], [8.379, 9.39, 5.754], [7.418, 4.613, 13.665], [7.14, 9.61, 6.811], [4.124, 10.233, 6.56], [3.674, 7.267, 7.332], [4.897, 10.194, 14.264], [10.28, 2.947, 6.16], [1.263, 7.708, 10.885], [7.788, 10.458, 12.164], [2.428, 10.253, 11.652], [6.607, 2.309, 10.339], [0.22, 7.574, 12.173], [0.056, 8.493, 7.217], [9.87, 8.713, 5.764], [6.044, 8.991, 14.269], [1.414, 0.914, 12.161], [1.59, 9.268, 10.685], [3.437, 1.797, 18.498], [5.531, 7.538, 10.962], [7.241, 10.228, 13.709], [9.252, 5.818, 6.213], [8.962, 2.128, 6.698], [3.739, 5.113, 13.129], [7.749, 4.663, 12.076], [9.746, 4.379, 5.57], [3.961, 7.389, 8.927], [6.796, 8.162, 7.474], [7.65, 5.815, 6.619], [4.055, 0.388, 8.054], [0.745, 3.134, 7.476], [3.646, 0.336, 10.77], [5.205, 6.693, 22.399], [8.52, 4.255, 20.115], [5.0, 0.383, 18.672], [8.423, 5.52, 18.528], [5.204, 2.809, 23.873], [6.805, 8.258, 19.841], [3.455, 4.105, 23.503], [3.704, 8.101, 19.695], [1.705, 2.81, 23.875], [6.956, 9.356, 23.5], [10.455, 0.326, 22.114], [6.955, 2.856, 21.918], [10.409, 5.147, 18.663], [5.207, 8.061, 23.87], [5.205, 0.002, 23.925], [5.203, 1.725, 20.259], [3.453, 2.854, 21.918], [1.95, 5.63, 18.405], [3.455, 9.356, 23.5], [9.021, 0.196, 16.728], [6.953, 4.105, 23.503], [10.419, 3.403, 19.898], [8.527, 9.407, 19.64], [3.279, 4.195, 17.852], [3.455, 0.328, 22.111], [5.194, 3.573, 15.625], [8.703, 6.692, 22.401], [10.458, 8.106, 21.914], [3.324, 6.999, 18.104], [8.754, 1.782, 20.336], [10.455, 9.353, 23.502], [0.369, 10.045, 18.94], [3.456, 5.578, 22.114], [1.854, 4.336, 20.046], [1.518, 1.716, 20.195], [1.704, 6.692, 22.398], [0.162, 5.431, 13.75], [10.082, 2.406, 18.204], [9.267, 4.209, 11.618], [8.705, 8.06, 23.872], [8.704, 0.002, 23.93], [6.907, 3.0, 19.726], [2.154, 3.092, 15.455], [1.336, 5.682, 16.418], [10.456, 2.853, 21.921], [8.993, 0.645, 18.664], [10.292, 8.196, 19.723], [3.672, 2.622, 16.522], [3.048, 9.922, 19.026], [5.206, 1.442, 22.4], [3.456, 8.105, 21.916], [1.705, 5.251, 23.926], [5.204, 5.252, 23.927], [7.045, 4.35, 15.622], [1.705, 1.442, 22.402], [8.706, 2.811, 23.875], [8.169, 2.692, 15.613], [5.332, 4.219, 19.903], [8.701, 5.251, 23.929], [6.954, 5.578, 22.113], [1.649, 7.237, 20.079], [6.958, 8.106, 21.915], [1.704, 8.06, 23.869], [6.957, 0.33, 22.112], [1.706, 0.001, 23.928], [3.638, 3.312, 19.869], [10.454, 4.106, 23.504], [5.27, 6.945, 20.294], [7.306, 7.201, 18.081], [8.717, 6.936, 20.196], [8.707, 1.443, 22.404], [10.453, 5.578, 22.115], [6.088, 7.648, 16.838], [0.499, 9.612, 16.21], [2.134, 7.152, 14.128], [5.786, 6.12, 16.089], [10.362, 7.686, 17.661], [0.25, 4.198, 12.502], [10.244, 7.669, 14.919], [5.359, 8.728, 18.059], [4.999, 0.97, 16.71], [0.054, 2.716, 13.438], [8.862, 5.534, 16.408], [1.831, 0.692, 18.772], [7.061, 0.852, 15.842], [10.305, 6.501, 16.287], [7.192, 4.088, 17.896], [5.347, 9.57, 20.246], [0.097, 2.426, 15.902], [2.498, 9.509, 15.584], [6.786, 8.888, 15.767], [1.478, 1.001, 17.077], [3.6, 5.862, 15.073], [6.994, 1.189, 18.413]]}, "structure_after_r2SCAN": {"cell_angstrom": [10.5, 10.5, 29.0], "elements": "O O O O O O Si O O O O O Si Si O O Si O O Si O O Si Si O O O Si O Si Si O O O O O Si O O O Si O O Si Si Si O Si Si Si Si Si O O Si Si O O O O O Si O O Si O O O O O O O Hf O Hf Hf O Hf Hf Hf O Hf O O O O O O O Hf Hf O Hf Hf O O O O Hf O O O Hf O O O O Hf O O O O O Hf O O O Hf Hf Hf O Hf O O O Hf Hf O O O O O O O O O O Hf Hf O O O Hf O Ge Ho O O O Ge O O O O O Ge Ho Ge O O Ho O O O Ho O", "tags": "1101110100001111010000111111010101100110101000101111100111111001100000012111212122221221212121112122112121121112211121111222212211221222212111221111111111111111111111", "positions_angstrom": [[7.754, 6.332, 11.428], [4.578, 8.039, 14.625], [5.738, 10.232, 6.183], [2.516, 6.852, 11.365], [1.725, 4.344, 11.456], [5.089, 2.274, 9.641], [6.43, 6.566, 7.411], [2.874, 9.484, 12.856], [1.25, 0.537, 7.296], [0.655, 1.933, 5.176], [3.642, 8.702, 6.621], [6.142, 5.999, 8.933], [3.555, 9.315, 14.316], [4.925, 6.499, 9.871], [10.054, 1.355, 8.996], [6.643, 7.851, 13.245], [0.728, 7.141, 7.812], [2.333, 1.965, 9.231], [9.621, 7.134, 5.266], [8.644, 1.46, 8.15], [10.139, 5.967, 7.57], [3.02, 0.403, 5.503], [3.046, 5.336, 11.663], [0.116, 1.152, 12.896], [7.7, 9.099, 11.267], [0.203, 0.562, 14.391], [9.322, 0.599, 12.108], [0.678, 7.088, 13.528], [0.461, 9.756, 5.07], [6.948, 7.701, 11.674], [0.999, 1.764, 8.333], [4.169, 5.202, 10.482], [2.16, 6.698, 7.16], [0.773, 7.23, 9.423], [6.77, 3.794, 11.097], [4.944, 6.432, 6.697], [1.363, 0.512, 5.68], [7.668, 2.415, 9.032], [6.911, 1.144, 11.241], [7.773, 0.113, 7.924], [3.826, 1.282, 9.388], [8.379, 9.39, 5.754], [7.452, 4.733, 13.509], [7.14, 9.61, 6.811], [4.124, 10.233, 6.56], [3.674, 7.267, 7.332], [4.929, 10.269, 14.088], [10.28, 2.947, 6.16], [1.314, 7.772, 10.823], [7.799, 10.548, 12.028], [2.475, 10.316, 11.554], [6.603, 2.414, 10.254], [0.26, 7.734, 12.096], [0.056, 8.493, 7.217], [9.87, 8.713, 5.764], [6.087, 9.084, 14.123], [1.429, 0.98, 11.987], [1.718, 9.303, 10.549], [3.437, 1.898, 18.27], [5.512, 7.551, 10.947], [7.284, 10.321, 13.58], [9.252, 5.818, 6.213], [8.962, 2.128, 6.698], [3.7, 5.138, 13.092], [7.781, 4.773, 11.923], [9.746, 4.379, 5.57], [3.961, 7.389, 8.927], [6.796, 8.162, 7.474], [7.65, 5.815, 6.619], [4.055, 0.388, 8.054], [0.745, 3.134, 7.476], [3.734, 0.412, 10.754], [5.223, 6.823, 22.184], [8.533, 4.358, 19.923], [5.005, 0.491, 18.447], [8.436, 5.627, 18.349], [5.223, 2.939, 23.657], [6.818, 8.396, 19.639], [3.473, 4.235, 23.287], [3.72, 8.212, 19.485], [1.723, 2.94, 23.66], [6.974, 9.486, 23.285], [10.473, 0.456, 21.899], [6.973, 2.985, 21.703], [10.423, 5.256, 18.478], [5.226, 8.191, 23.655], [5.223, 0.131, 23.709], [5.218, 1.836, 20.027], [3.471, 2.984, 21.702], [1.971, 5.731, 18.216], [3.473, 9.485, 23.285], [9.097, 0.321, 16.519], [6.971, 4.235, 23.287], [10.437, 3.51, 19.68], [8.554, 9.512, 19.448], [3.31, 4.312, 17.641], [3.473, 0.457, 21.896], [5.159, 3.732, 15.42], [8.721, 6.821, 22.185], [10.477, 8.236, 21.699], [3.336, 7.107, 17.895], [8.781, 1.89, 20.121], [10.474, 9.483, 23.286], [0.396, 10.124, 18.764], [3.474, 5.708, 21.898], [1.88, 4.434, 19.842], [1.528, 1.819, 19.978], [1.723, 6.821, 22.183], [0.19, 5.516, 13.585], [10.095, 2.512, 17.992], [9.285, 4.285, 11.472], [8.724, 8.19, 23.656], [8.723, 0.132, 23.714], [6.932, 3.102, 19.502], [2.094, 3.166, 15.311], [1.346, 5.781, 16.257], [10.474, 2.983, 21.705], [9.022, 0.738, 18.466], [10.305, 8.3, 19.529], [3.662, 2.734, 16.3], [3.072, 10.035, 18.837], [5.224, 1.572, 22.185], [3.474, 8.234, 21.7], [1.723, 5.381, 23.71], [5.223, 5.381, 23.712], [7.039, 4.434, 15.447], [1.723, 1.571, 22.187], [8.724, 2.94, 23.66], [8.148, 2.769, 15.432], [5.356, 4.32, 19.702], [8.72, 5.381, 23.713], [6.972, 5.707, 21.898], [1.673, 7.338, 19.886], [6.977, 8.236, 21.7], [1.723, 8.19, 23.654], [6.976, 0.459, 21.897], [1.724, 0.131, 23.713], [3.666, 3.412, 19.642], [10.472, 4.235, 23.289], [5.292, 7.071, 20.085], [7.332, 7.317, 17.897], [8.73, 7.041, 20.001], [8.725, 1.573, 22.188], [10.471, 5.708, 21.899], [6.104, 7.743, 16.668], [0.541, 9.671, 16.03], [2.148, 7.244, 14.076], [5.792, 6.212, 15.946], [10.356, 7.772, 17.488], [0.254, 4.246, 12.374], [10.242, 7.742, 14.777], [5.361, 8.83, 17.873], [5.043, 1.105, 16.502], [0.03, 2.758, 13.294], [8.856, 5.619, 16.232], [1.842, 0.782, 18.563], [7.106, 0.923, 15.684], [10.303, 6.576, 16.13], [7.211, 4.182, 17.709], [5.363, 9.697, 20.04], [0.065, 2.424, 15.729], [2.585, 9.595, 15.525], [6.815, 8.996, 15.627], [1.45, 1.054, 16.882], [3.624, 5.97, 14.985], [7.035, 1.254, 18.19]]}, "notes_on_the_results": {"known_limit": "Where our DFT code holds a lanthanide's 4f shell in the core, it uses pslibrary's PAW files with an added f projector. That projector was set by agreement with VASP, so a repeat in VASP isn't wholly independent. "}, "run_times": ["melt and quench of 2 cells with the learned potential PET-MAD, 64 runs (166 atoms): 2,345 to 5,804 s each on 4 vCPUs (AMD EPYC, Intel Xeon).", "r²SCAN relaxation in our DFT code, 127 runs (166 atoms): 104 to 1,293 s each on 16 vCPUs (AMD EPYC, Intel Xeon).", "HSE06 single point in our DFT code, 4 runs (166 atoms): 643 to 992 s each on 16 vCPUs (AMD EPYC)."]}